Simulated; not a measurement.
{"formula": "Cs2PuB2O7", "space_group": "C2/c", "property": "magnetic ground state among collinear orders", "method": {"name": "r²SCAN", "program": "dft", "known_error": "On compounds of Ce, Yb and the actinides in our tests, it told rightly whether a magnet has a net moment or is an antiferromagnet in 29 of 41, and gave moments to 30 of 43 that have no magnetic order."}, "notes": ["The moments are spins alone, and a site's is that within a sphere whose radius is about 0.4 of its atom's shortest bond.", "A label such as O4 counts that element's sites, in the structure's order.", "The values with spin–orbit coupling rest on a further run, with no atom moved and the spins started along c. All the others leave it out. A small change in an actinide's spin doesn't show that the coupling matters little.", "A partly filled 5f shell has several states in r²SCAN, and a calculation can end in one that is up to 0.1 eV per atom above the lowest, with another gap and another ranking of the magnetic orders.", "The moments on plutonium are the spins alone, without the orbital moment, which opposes the spin and is usually as large or larger. The real moments on plutonium, and their order, may be quite different, or they may vanish.", "r²SCAN puts the filled 5f levels of plutonium too high and the empty ones too low, so the real gap may be much wider than r²SCAN's, as it was by 1.5 to 2 eV in our tests of three dioxides.", "With spin–orbit coupling a gap in r²SCAN is usually too narrow, so it needn't be nearer the real one than the gap without."], "caution": "Some of these results are doubtful; see the notes after them.", "structure": {"cell": {"a": 13.177, "b": 5.327, "c": 13.332, "beta": 117.17}, "sites": [["Cs", "8f", 0.1009, 0.2166, 0.6504], ["Pu", "4c", 0.25, 0.25, 0], ["B", "8f", 0.0866, 0.2567, 0.3533], ["O", "4e", 0, 0.1691, 0.25], ["O", "8f", 0.1192, 0.4998, 0.8671], ["O", "8f", 0.1321, 0.0782, 0.4354], ["O", "8f", 0.1888, 0.3149, 0.0934]], "relaxed_in": "r²SCAN", "starting_structure": "a guess, made by putting other elements into another crystal's structure, and relaxing or resizing it with learned potentials"}, "values": {"magnetic_order": "ferromagnetic", "kind_of_order_is_decided_in_this_method": false, "net_moment_μB_per_formula_unit": 2.0, "magnetisation_T": 0.11, "site_moments_μB": {"Pu": 1.72, "O4": -0.09}, "with_spin_orbit": {"sizes_of_spin_moments_μB": {"Pu": 1.59}, "net_spin_moment_μB_per_formula_unit": 1.89}, "without_it_on_the_same_k_points": {"sizes_of_spin_moments_μB": {"Pu": 1.72}, "net_spin_moment_μB_per_formula_unit": 2.0}, "list_of_orders": [{"order": "spins opposed in none of the Pu–Pu pairs at 5.33 Å, none at 6.91 Å and all at 7.11 Å", "energy_meV_per_magnetic_atom": 0.0}, {"order": "parallel spins", "energy_meV_per_magnetic_atom": 0}, {"order": "spins opposed in none of the Pu–Pu pairs at 5.33 Å, half at 6.91 Å and none at 7.11 Å", "energy_meV_per_magnetic_atom": 0.1}, {"order": "spins opposed in none of the Pu–Pu pairs at 5.33 Å, half at 6.91 Å and all at 7.11 Å", "energy_meV_per_magnetic_atom": 0.1}, {"order": "spins opposed in all of the Pu–Pu pairs at 5.33 Å, half at 6.91 Å and half at 7.11 Å", "energy_meV_per_magnetic_atom": 0.1}]}, "ground_state": {"method": "r²SCAN", "program": "dft", "energy_above_hull_meV_per_atom": 0}, "notes_on_the_results": {"notes": ["By their coarse meshes of k-points, the list's energies can be several meV off.", "The lowest orders that were compared lie within 1 meV per magnetic atom of each other, so in this method the crystal would order only below about 10 K, if at all, unless other pairs of spins couple more strongly.", "The magnetic order is undecided, since the lowest states are too close to rank with confidence. One of them has opposed spins and no net moment, and the values are for another.", "This is the lowest state found from ten collinear starts. The list's distances and energies, per Pu, are from rougher runs with fewer k-points, on the structure relaxed from parallel spins. The gap depends on the order: in r²SCAN and on the same k-points, another state, with opposed spins and no net moment, has a gap that is 0.10 eV wider. The list leaves out further states, from +0.1 up."]}}